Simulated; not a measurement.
{"formula": "YMg4Cu", "space_group": "Cmmm", "property": "surface energy and work function", "of": {"face": "(1 1 0)", "terminations": ["Mg, with Mg at 0.57 Å and Mg at 0.86 Å beneath it as cut", "Mg, with Mg at 0.29 Å, Mg at 0.96 Å, Mg at 1.28 Å and Mg at 1.80 Å beneath it as cut"]}, "method": {"name": "r²SCAN on a slab", "program": "dft", "known_error": "In our r²SCAN tests, work functions were 0.2 eV too low on average and up to 0.7 (37 faces of 16 crystals), and five elements' mean surface energies within 21% of measurement; compounds' are untested."}, "notes": ["The surface stress is rough: in our test on one face of a metal, it went from 0.8 to 1.9 N/m with the mesh and the thickness.", "The cut breaks 44.6 Mg–Mg (3.09 to 3.55 Å) bonds per nm², for the two new faces together.", "The slab's two sides differ, so its energy and stress are their means, and any pair of numbers is in the order of the terminations.", "The slab is bare and stoichiometric. A learned potential (PET-OMat) chose its cut and starting positions, from which r²SCAN relaxed it, with its middle held. A reconstruction may have been missed, and no other thickness was tried."], "caution": "The crystal's structure or ground state is in some doubt; see the notes after the results.", "values": {"mean_surface_energy_J_per_m2": 0.87, "work_function_eV": [3.57, 3.47], "mean_tensile_surface_stress_averaged_over_directions_N_per_m": 0.3, "outer_atoms_move_out_from_slab_middle_A": [{"Mg": -0.18}, {"Mg": -0.18}]}, "structure": {"cell": {"a": 13.502, "b": 20.225, "c": 3.873}, "sites": [["Y", "4g", 0.3013, 0, 0], ["Y", "4i", 0, 0.3675, 0], ["Mg", "2a", 0, 0, 0], ["Mg", "2c", 0.5, 0, 0.5], ["Mg", "4i", 0, 0.1654, 0], ["Mg", "8p", 0.2453, 0.1687, 0], ["Mg", "8q", 0.119, 0.2558, 0.5], ["Mg", "8q", 0.1314, 0.0802, 0.5], ["Cu", "8q", 0.1591, 0.3947, 0.5]], "relaxed_in": "r²SCAN", "starting_structure": "a calculated one from the Materials Project", "slab": {"atoms": 24, "thickness_A": 11.2, "surface_cell": {"a": 3.87, "b": 12.16, "gamma": 90.0}}}, "ground_state": {"method": "r²SCAN", "program": "dft", "energy_above_hull_meV_per_atom": 0, "magnetic_order": "none"}, "notes_on_the_results": {"notes": ["Another cut of this face gives 0.87 J/m².", "The remaining notes are on the crystal's structure and ground state.", "Learned potentials relaxed some other structures of this formula and put them higher, and DFT didn't calculate them, so one may still be lower."]}, "run_times": {"this_property": ["The learned potential PET-OMat, first guess at the structure, which DFT may not use (24 atoms): 13 s on 4 vCPUs (Intel Xeon).", "The learned potential PET-OMat, screening and relaxations of candidate slabs, 4 runs: from 57 s (at most 112 atoms, 1 face) to 3.8 min (at most 112 atoms, 12 faces) on 16 vCPUs, summing to 7.6 min.", "r²SCAN relaxation in a fixed cell, 4 runs (cell with vacuum): from 37 s (24 atoms, 30 k-points, 4 steps) to 77 s (48 atoms, 20 k-points, 4 steps) on 16 vCPUs, summing to 3.9 min.", "r²SCAN single point, 8 runs: from 25 s (24 atoms, 70 k-points, cell with vacuum) to 90 s (48 atoms, 252 k-points) on 16 vCPUs (AMD EPYC), summing to 6.8 min.", "Together these used 4.9 vCPU-hours.", "These runs were for 4 cuts of its faces together."]}}